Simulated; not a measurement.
{"formula": "Y2Au4InGa3", "space_group": "P-4m2", "property": "plasma frequency and Fermi velocity", "method": {"name": "r²SCAN", "program": "The DFT code and BoltzTraP2 26.3.1", "known_error": "In our tests on 28 metals, its plasma frequencies missed the measured ones by 13% in the median and were mostly too high, most of all in the magnets Fe and FeSn, at 1.7 and 2.6 times the measured."}, "notes": ["BoltzTraP2 interpolated the bands from 654 irreducible k-points. The sums over the Fermi surface are at 300 K, without spin–orbit coupling. The plasma frequency is Drude's, unscreened. All electrons are taken to have one mean free path λ, which isn't calculated. Correlations that make electrons heavier are left out."], "structure": {"cell": {"a": 4.279, "c": 11.112}, "sites": [["Y", "2g", 0, 0.5, 0.2361], ["Au", "1a", 0, 0, 0], ["Au", "1b", 0.5, 0.5, 0], ["Au", "2g", 0, 0.5, 0.6497], ["In", "1c", 0.5, 0.5, 0.5], ["Ga", "1d", 0, 0, 0.5], ["Ga", "2g", 0, 0.5, 0.8701]], "relaxed_in": "r²SCAN", "starting_structure": "a calculated one from the Alexandria database"}, "values": {"plasma_frequency_eV": 5.49, "rms_fermi_velocity_1e5_m_per_s": 7.42, "resistivity_times_mean_free_path_1e-16_ohm_m2": 12.9, "lowest_plasma_frequency_eV": 5.26, "highest_plasma_frequency_eV": 5.6, "resistivity_times_mean_free_path_along_best_axis_1e-16_ohm_m2": 12.2, "resistivity_times_mean_free_path_along_worst_axis_1e-16_ohm_m2": 14.8}, "ground_state": {"method": "r²SCAN", "program": "dft", "energy_above_hull_meV_per_atom": 29, "magnetic_order": "none"}, "notes_on_the_results": {"notes": ["The plasma frequency is 5.60 eV in the ab plane and 5.26 along c, with a root mean square of 5.49. On their own k-mesh, these sums have 0.43 states per eV and atom at the Fermi level.", "The resistivity times λ is 12.2 × 10⁻¹⁶ Ω m² in the ab plane and 14.8 along c, with a harmonic mean of 12.9."]}, "run_times": {"this_property": ["r²SCAN single point with band energies (10 atoms, 256 k-points, bands at 50 k-points): 30 s on 4 vCPUs (AMD EPYC).", "r²SCAN single point with band energies, 6 runs (10 atoms, 256 k-points): from 14 s (bands at 105 k-points) to 34 s (bands at 320 k-points) on 16 vCPUs (AMD EPYC), summing to 2.7 min.", "BoltzTraP2, band interpolation and Boltzmann transport, 4 runs (10 atoms, 7 bands): from 9 s (50 irreducible k-points) to 11 s (654 irreducible k-points) on 4 vCPUs (AMD EPYC), summing to 40 s.", "Together these used 48 vCPU-minutes."]}}